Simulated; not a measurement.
{"formula": "ScZr3", "space_group": "P6_3/mmc", "property": "optical response and colour of a metal", "method": {"name": "r²SCAN", "program": "dft", "known_error": "In our tests on 21 metals, its reflectance near 633 nm missed the measured one by 4 percentage points in the median, but by 19 to 28 in copper, TiN and AuAl₂, and in an earlier test by 38 in VN."}, "notes": ["The spectrum is that of independent particles, without local fields or spin–orbit coupling. The free electrons' damping isn't calculated, but taken as 0.1 eV. The transitions between bands are smeared by 0.1 eV, and their lifetimes, which would smooth peaks and dips, are left out.", "A reflectance is a flat surface's at normal incidence, and the colour is that of its mirror reflection in daylight. They and ε are means over polarisations. The film is free-standing and has that mean ε, and the sunlight is AM1.5G. The sphere is far smaller than the wavelength, and a value for a range is a mean over photon energy. The dip is the lowest clear local minimum from 390 to 750 nm, and its place is only rough.", "The lowest plasmon is taken as the first energy at which ε₁ rises through zero with an ε₂ under 2, or under 5 if that zero is sharp. The strongest peak of energy loss can lie far higher. Over 8 eV ε₁ often grazes zero, so the plasmon can be many eV wide, and another zero could have counted. Its energy hasn't been tested against measurement."], "structure": {"cell": {"a": 6.519, "c": 5.121}, "sites": [["Sc", "2c", "1/3", "2/3", 0.25], ["Zr", "6h", 0.8326, 0.6652, 0.25]], "relaxed_in": "r²SCAN", "starting_structure": "a calculated one from the Materials Project"}, "values": {"unscreened_plasma_energy_of_free_electrons_eV": 3.17, "least_unscreened_plasma_energy_over_polarisations_eV": 3.1, "polarisation_of_plasmon_and_onset": "none, as they are those of the mean ε", "lowest_plasmon_eV": 9.17, "interband_onset_eV": null, "reflectance_percent": {"450 nm": 60, "550 nm": 63, "633 nm": 58, "650 nm": 58}, "permittivity_at_633_nm": {"ε1": 2.5, "ε2": 28}, "dip_in_reflectance": {"wavelength_nm": 740, "reflectance_percent": 57}, "interband_ε2": {"0.5 eV": 61, "0.75 eV": 47, "1 eV": 45, "1.25 eV": 37, "1.5 eV": 29, "2 eV": 29, "3 eV": 16, "5 eV": 7.3}, "colour_CIELAB": {"L*": 83, "a*": -2, "b*": 2, "C*": 3}, "sunlight_absorbed_by_an_opaque_piece_percent": 39, "daylight_through_a_10_nm_film_percent": 17, "width_of_hyperbolic_range_eV": 0.0, "absorption_of_a_small_sphere_in_water_um2_per_um3": {"400 to 700 nm": 12, "700 to 1350 nm": 4.3}, "mean_interband_ε2_from_800_to_2500_nm": 43}, "ground_state": {"method": "r²SCAN", "program": "dft", "energy_above_hull_meV_per_atom": 7, "magnetic_order": "none"}, "notes_on_the_results": {"notes": ["The free electrons' plasma energy is 3.17 eV (3.1 across c and 3.3 along c). The mean ε₁ first rises through zero at 0.61 eV, but with an ε₂ of 57 that is too damped to count as a plasmon. The lowest zero that is sharp, or has little loss, is the plasmon at 9.17 eV. By axis, the lowest plasmons are: 7.21 eV (a zero at 0.69 eV is too damped) across c and none under 8 eV (a zero at 0.46 eV is too damped) along c.", "Up to 8 eV, the mean ε₂ of the transitions between bands has a local peak of 5.3 at 7.8 eV. It is already over 1 at 0.3 eV, the lowest energy that is looked at, so no onset is given. A clear window, in which it stays under 1 just above the plasmon, is looked for only where the plasmon lies under 5 eV.", "At 633 nm, by axis, ε is 6.1 + 27i across c and −4.7 + 29i along c. Depending on the polarisation, it reflects 56% across c and 62% along c, a contrast of 7 points by the unrounded values.", "The absorption of a small sphere of it in water has no strong, clear peak between 0.5 and 5 eV, but rises to 73 μm² per μm³ by 5 eV. The sphere's plasmon needs ε₁ near −3.5 and a small ε₂.", "From 1.04 eV to 2.11 eV, ε₁ is negative for one polarisation and positive for another, and that is the widest of several such stretches. But to count as hyperbolic it has to be larger in size than ε₂ in both, and no such range is 0.05 eV wide. Within that stretch it comes nearest at 1.76 eV, where ε is 7.0 + 25i across c and −8.6 + 31i along c."]}, "run_times": {"this_property": ["r²SCAN single point with independent-particle optics (8 atoms, 441 k-points, 93 empty bands): 34 min on 4 vCPUs (AMD EPYC)."]}}